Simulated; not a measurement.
{"step": "Pt(CH3)2(CO)* → Pt(CH3)2* + CO*", "face": "PtSi(011)", "about": "Part of a network of reactions for the thermal atomic layer deposition of PtSi on itself. The slab was cut from the crystal at rev-vdW-DF2's lattice (a = 5.657, b = 3.626, c = 5.967 Å), and is 8.2 Å thick, with its lowest 50% of atoms held and Si outermost. In rev-vdW-DF2 it had the lowest surface energy of 37 endings of 9 low-index faces that aren't polar, each in its smallest cell, at chemical potentials midway between those of the film's equilibria with its two neighbouring solids. In rev-vdW-DF2's tests of this slab with Cl, CO and an adatom, a finer k-mesh than the energies' moved an energy of adsorption by up to 0.02 eV (1.4%), and more held layers by 0.11 eV (9.7%), where the percentages are of those energies' mean size.", "method": "Plane-wave PAW DFT in our DFT code. rev-vdW-DF2 made the structures and vibrations, from starts that learned potentials proposed, and r²SCAN+rVV10, optB88-vdW and RPBE are single points on those structures. optB88-vdW is close kin to rev-vdW-DF2, so their agreement shows little, and RPBE has no dispersion, so it binds large fragments too weakly. A star marks what is adsorbed. Each fragment is alone in its cell on a clean face, where a film that grows is crowded and rough. Energies are electronic, with no zero-point energy unless they say so. The slab is Pt48Si48, with its lowest 48 atoms held, in a cell of 1.58 nm² by 25 Å, with a dipole correction. Its k-mesh is 2×2 shifted for structures and 2×2 shifted for energies, which are extrapolated from a Gaussian smearing of 0.2 eV. Each energy had a search for lower electronic states. rev-vdW-DF2's also tested for a magnet, and the other methods have spin only where it found one. Wavenumbers are with the slab held still, so by the reduced mass the stretch of a bond to one of its atoms is too low, by up to about half where that atom is much the lighter. Reactants and products are each at their lowest found, and apart, from runs that aren't among those timed here. Atoms count as bonded within 1.22 times the sum of their covalent radii plus 0.1 Å, and hollows of different stacking aren't told apart.", "search": "The learned potential PET-MAD began 18 scans and 40 guesses with the bonds half made, and refined the lowest, which it also tried at 24 other places. Another learned potential climbed from 32 copies of the lowest tops. DFT tried 3 of the lowest paths, and a lower one may exist. Moves between sites and conformers are taken to be faster than the step. One calculator jumped between all these structures, which is the likely cause of any warning on its trajectory's energy.", "known_errors": ["Against 15 barriers of small molecules on Ru, Rh, Ir and NiAl, derived from measurements (three are those of functionals that match molecular beams, one of them RPBE), the mean absolute error was 0.41 eV (46% of the mean size) in rev-vdW-DF2, 0.50 (55%) in r²SCAN+rVV10, 0.35 (39%) in optB88-vdW and 0.16 (18%) in RPBE. On average rev-vdW-DF2 put the 7 from the gas 0.56 eV (77%) too low, the 5 splittings on the surface 0.29 eV (31%) too low and the 3 recombinations 0.28 eV (22%) too high. In rev-vdW-DF2, 29 differences between them of over 0.2 eV (0.87 on average) were 58% off, and 86% had the right sign. So rev-vdW-DF2 missed our pass mark (0.2 eV and 25%, with differences under 50% off and 85% right in sign). RPBE met it. Trends between faces are barely tested. No measured case had a halogen, a precursor or a large ligand, or was on Mo or a silicide.", "In all 26 whole reactions that were checked against tabulated enthalpies (of metal halides, carbonyls and RuO₄), all four methods put the way from the gaseous precursor to the film too far uphill, by a mean 1.6 to 1.9 eV a molecule (47% to 57% of the mean size). Their spread doesn't show this error, and how it's shared among the steps is unknown.", "A random 162 steps were searched again on PET-MAD alone, about three times as hard and from another seed. In rev-vdW-DF2 its top was over 0.1 eV lower (about 14% of a typical barrier) in 24, and that much higher in 11. Only 10 of the lower ones were converged saddles that lead to the products, and those were at most 0.5 eV lower.", "As a test of the program alone, VASP made r²SCAN+rVV10 single points on the same structures for 1099 steps of smaller fragments without spin. Its barriers differed from our DFT code's by a mean 0.004 eV (0.6% of their mean size), and by at most 0.03."], "outcome": "The top is a saddle that was converged on DFT's forces, with a negative curvature along its mode. DFT relaxations from its two sides gave the structures before and after it. Those could stop at 0.05 eV/Å, so either may be a shelf and no true minimum.", "top_above_the_reactants_eV": {"rev-vdW-DF2": 0.36, "r²SCAN+rVV10": 0.38, "optB88-vdW": 0.33, "RPBE": 0.37, "range": "0.05 eV, 14% of their mean size (0.05 eV without RPBE)"}, "reaction_energy_eV": {"rev-vdW-DF2": 0.01, "r²SCAN+rVV10": -0.03, "optB88-vdW": -0.01, "RPBE": -0.12, "range": "0.13 eV, of values near zero (0.04 eV without RPBE)", "signs": "too near zero to tell"}, "rates": {"about": "By transition-state theory, at kT/h over the highest in free energy of the top and the two sides, with no tunnelling, diffusion or count of equivalent paths. Where two fragments meet, a constant is per site, and is to be multiplied by both coverages. The adsorbate's atoms vibrate harmonically on a rigid slab, with imaginary modes and those under 50 cm⁻¹ raised to that, which understates the entropy of what is loosely bound.", "°C": [200, 300, 400], "forward": {"rev-vdW-DF2_zero_point_change_to_the_top_eV": -0.04, "rev-vdW-DF2_prefactor_over_the_top_at_300_°C_per_s": "3.4e+12", "log10_rate_constant_per_s": {"rev-vdW-DF2": [9.1, 9.7, 10.2], "r²SCAN+rVV10": [9.0, 9.6, 10.1], "optB88-vdW": [9.4, 10.0, 10.4], "RPBE": [9.1, 9.7, 10.2], "range": [0.4, 0.4, 0.3], "range_without_RPBE": [0.4, 0.4, 0.3]}}, "backward": {"rev-vdW-DF2_zero_point_change_to_the_top_eV": -0.01, "rev-vdW-DF2_prefactor_over_the_top_at_300_°C_per_s": "1.6e+12", "log10_rate_constant_per_s": {"rev-vdW-DF2": [8.6, 9.2, 9.7], "r²SCAN+rVV10": [8.0, 8.7, 9.2], "optB88-vdW": [8.7, 9.3, 9.8], "RPBE": [7.2, 8.1, 8.7], "range": [1.5, 1.2, 1.1], "range_without_RPBE": [0.7, 0.6, 0.6]}}}, "in_rev-vdW-DF2": {"apart": {"Pt(CH3)2(CO)*": "Pt to 2 Pt and 2 Si", "Pt(CH3)2*": "Pt to 2 Pt and 2 Si", "CO*": "C to 1 Si"}, "along_the_path": {"before": {"eV_against_the_top_on_the_structures_mesh": -0.27, "parting_Pt1–C10_Å": 2.08, "bonded": "Pt to 2 Pt and 2 Si; C to 1 Si"}, "top": {"eV_against_the_top_on_the_structures_mesh": 0.0, "parting_Pt1–C10_Å": 3.14, "bonded": "Pt to 2 Pt and 2 Si; C to 1 Si"}, "after": {"eV_against_the_top_on_the_structures_mesh": -0.07, "parting_Pt1–C10_Å": 3.64, "bonded": "Pt to 2 Pt and 2 Si; C to 1 Pt and 1 Si"}}, "at_the_top": {"bonds_to_the_slab_Å": {"Pt1–Si(s)": [2.29, 2.42], "Pt1–Pt(s)": [2.9, 2.97], "C10–Si(s)": [1.88]}, "own_bonds_Å": {"Pt1–C2": 2.07, "Pt1–C6": 2.07, "C10–O11": 1.16}, "bader_charge_e": -1.02, "bader_charges_e": {"Pt1": -0.41, "C2": -0.12, "C6": -0.11, "C10": 0.57, "O11": -1.06}, "work_function_eV": {"clean": 5.07, "with_it": 4.85}, "d_band_centre_of_the_bonded_atoms_when_clean_eV": -3.4, "largest_move_of_a_slab_atom_Å": 0.11, "wavenumbers_cm-1": "7i 41 56 63 74 79 96 112 115 141 199 283 309 332 512 525 745 764 780 791 1165 1192 1386 1395 1396 1409 1931 2933 2936 3026 3030 3041 3049", "structure_Å": "Pt1 0.00 0.00 1.44; C2 1.50 -0.68 2.70; H3 2.34 -1.01 2.07; H4 1.13 -1.52 3.31; H5 1.80 0.15 3.34; C6 -1.22 0.19 3.10; H7 -2.24 0.40 2.75; H8 -1.20 -0.73 3.70; H9 -0.84 1.03 3.70; C10 -0.01 3.14 1.36; O11 -0.26 3.74 2.32; Pt(s) 1.11 -0.25 -1.22; Pt(s) -1.62 0.75 -0.94; Si(s) 0.37 1.91 0.00; Si(s) -0.86 -1.47 -0.09"}}, "doubts": ["Some of these results are doubtful; see the notes after them."], "notes_on_the_results": {"doubts": ["Pt(CH3)2* has a pose 0.10 eV lower in rev-vdW-DF2 that counts as broken, though its Pt–C distance is only 2.73 Å, so its energy depends on where a bond is taken to end."]}, "run_times": ["a search for a fragment's poses with the learned potential PET-MAD (107 atoms): 748 s on 16 vCPUs (AMD EPYC).", "a search for a step's saddles with the learned potential PET-MAD (107 atoms): 827 s on 16 vCPUs (AMD EPYC).", "rev-vdW-DF2 search for a saddle and its ends in our DFT code, with the learned potential PET-MAD choosing the steps, 2 runs (107 atoms): 534 to 1,983 s each on 16 vCPUs (AMD EPYC, Intel Xeon).", "rev-vdW-DF2 relaxation of a slab in our DFT code (96 atoms): 43 s on 16 vCPUs (AMD EPYC).", "rev-vdW-DF2 single point on a slab in our DFT code, with a search for lower electronic states, 3 runs (96 to 107 atoms): 25 to 1,122 s each on 16 vCPUs (AMD EPYC, Intel Xeon).", "r²SCAN+rVV10 single point on a slab in our DFT code, with a search for lower electronic states, 2 runs (96 to 107 atoms): 137 to 260 s each on 16 vCPUs (AMD EPYC, Intel Xeon).", "optB88-vdW single point on a slab in our DFT code, with a search for lower electronic states, 2 runs (96 to 107 atoms): 42 to 49 s each on 16 vCPUs (AMD EPYC).", "RPBE single point on a slab in our DFT code, with a search for lower electronic states, 2 runs (96 to 107 atoms): 25 to 149 s each on 16 vCPUs (AMD EPYC, Intel Xeon).", "searches for saddles and their ends with a learned potential, and not DFT (107 atoms): 15 s on one shared H100.", "rev-vdW-DF2 force constants of an adsorbate by finite differences in our DFT code, 2 runs (107 atoms): 673 to 1,860 s each on 16 vCPUs (AMD EPYC, Intel Xeon)."]}